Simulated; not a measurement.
{"formula": "K4ScNp3Se8", "space_group": "R-3m", "property": "orbital make-up of the electronic states", "method": {"name": "r²SCAN+rVV10, with Löwdin's projections of the states", "program": "our DFT code", "known_error": "In our tests on 61 crystals, our DFT code and VASP agreed within 0.05 eV on a centre and 1 point on a share nine times in ten, but another choice of orbitals often changes a share by 10 to 60% of itself, and typically moves a centre by 0.1 eV, or by 0.3 for an early metal's d and 0.7 for a metal's p."}, "notes": ["Our DFT code projects the states on free atoms' orbitals, made orthogonal by Löwdin's method, and our own script averages over energy, so counts and shares are approximate.", "A shell's centre is the mean energy of the middle 80% of its filled states, over all its element's atoms, and its marks are the means around their 10% and 90% points. Its count includes its share of the bonds, so a formally empty shell has one too.", "Energies are from the valence-band top, and states are counted down to −12 eV, or −17 for K 3p, Sc 3d, Np 6d and Se 4p. A shell may have gaps between its marks, so its centre is a mean and needn't be a level. Weight in a distant band can pull a mark far out, and the centre too.", "In reality the 5f states of Np are much changed by spin–orbit coupling and by correlation, which are left out, so their figures are only a rough guide.", "The shares of the highest filled and the lowest empty state are means over any states that are degenerate with them. Those within 0.3 eV can differ, since a flatter band nearby can outweigh that state.", "The rest of the states lies in shells that aren't named, such as most elements' outer s, or in no orbital, as between the atoms. Most metals' empty p shells aren't projected on, so their neighbours' counts and shares take in part of that weight.", "The d shells of Sc and Np are wide enough to take in part of the neighbours' states, so their weight in the filled states can be too high.", "These states are calculated without spin–orbit coupling, which would split Se 4p, and could mix or swap the make-up of the band edges.", "The remaining notes are on the crystal's structure and ground state.", "A partly filled 5f shell has several states in r²SCAN, and a calculation can end in one that is up to 0.1 eV per atom above the lowest, with another gap and another ranking of the magnetic orders.", "The ground state's moments on neptunium are the spins alone, without the orbital moments that spin–orbit coupling brings. The real moments on neptunium, and their order, may be quite different, or they may vanish.", "r²SCAN puts the filled 5f levels of neptunium too high and the empty ones too low, so the real gap may be much wider than r²SCAN's.", "The ground state's two gaps alone don't show whether spin–orbit coupling has inverted the bands.", "With spin–orbit coupling a gap in r²SCAN+rVV10 is usually too narrow, unless the bands are inverted, so it needn't be nearer the real one than the gap without.", "r²SCAN+rVV10 can choose the wrong magnetic order, or give one to a crystal that really has none."], "caution": "The crystal's structure or ground state is in some doubt; see the notes after the results.", "structure": {"cell": {"a": 8.465, "c": 22.587}, "sites": [["K", "3a", 0, 0, 0], ["K", "9e", 0.5, 0, 0], ["Sc", "3b", 0, 0, 0.5], ["Np", "9d", 0.5, 0, 0.5], ["Se", "6c", 0, 0, 0.2381], ["Se", "18h", 0.1584, 0.8416, 0.5685]], "relaxed_in": "r²SCAN+rVV10", "starting_structure": "a calculated one from the Alexandria database"}, "values": {"filled_shells": {"K 3p": {"electrons_per_atom": 6.0, "centre_eV": -14.49, "lower_mark_eV": -14.8, "upper_mark_eV": -14.2}, "Sc 3d": {"electrons_per_atom": 1.5, "centre_eV": null, "lower_mark_eV": null, "upper_mark_eV": -1.8}, "Np 6d": {"electrons_per_atom": 1.9, "centre_eV": null, "lower_mark_eV": null, "upper_mark_eV": -2.3}, "Np 5f": {"electrons_per_atom": 4.2, "centre_eV": -0.61, "lower_mark_eV": -1.9, "upper_mark_eV": -0.3}, "Se 4p": {"electrons_per_atom": 4.8, "centre_eV": -2.89, "lower_mark_eV": -4.0, "upper_mark_eV": -2.0}}, "shares_within_0.3_eV_of_the_valence_band_top_percent": {"Np 5f": 80, "Se 4p": 15, "Np 6d": 2, "Sc 3d": 1, "the rest": 1}, "shares_within_0.3_eV_of_the_conduction_band_bottom_percent": {"Np 6d": 40, "Sc 3d": 32, "Se 4p": 8, "Np 5f": 8, "the rest": 12}, "shares_of_the_highest_filled_state_percent": {"Np 5f": 75, "Se 4p": 24, "the rest": 1}, "shares_of_the_lowest_empty_state_percent": {"Np 6d": 48, "Sc 3d": 31, "Se 4p": 8, "the rest": 13}, "other_spins_edge_below_the_valence_band_top_eV": 1.58, "other_spins_edge_above_the_conduction_band_bottom_eV": 0.31, "top_and_bottom_have_opposite_spins": false}, "ground_state": {"method": "r²SCAN+rVV10", "program": "our DFT code", "energy_above_hull_meV_per_atom": 12, "magnetic_order": "ferromagnetic", "kind_of_order_is_decided_in_this_method": false}, "notes_on_the_results": {"notes": ["Part of Sc 3d lies far down, among the s bands, which pull its lower mark down to −7.8 eV, and can pull its centre too, which comes out at −3.05 eV, so neither is given as a value.", "Part of Np 6d lies far down, among the s bands, which pull its lower mark down to −12.9 eV, and can pull its centre too, which comes out at −4.36 eV, so neither is given as a value.", "The highest energy at which K 3p holds most of the states is −14.31 eV, and the next band begins 0.75 eV above that.", "The remaining notes are on the crystal's structure and ground state.", "The magnetic order is undecided, since the lowest states are too close to rank with confidence.", "The gap depends on the order: in r²SCAN+rVV10 and on the same k-points, another state, with opposed spins and no net moment, has a gap that is 0.10 eV wider."]}, "run_times": {"this_property": ["Our DFT code, r²SCAN+rVV10 single point with density of states (16 atoms, 5×5×5 k-mesh, 8×8×8 k-mesh for the density of states, spin-polarised): 2.3 min on 16 vCPUs (Intel Xeon)."]}}